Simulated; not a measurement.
{"reaction": "ZnMe(NEtMe) → Zn(NEtMe) + Me", "what": "Loss of Me from (ethylmethylamido)(methyl)zinc as a radical, in the gas", "ligands": {"Me": "methyl", "NEtMe": "ethylmethylamido"}, "about": "Each species is calculated as one uncharged molecule in vacuum, in its lowest form found, whatever its form in a real solid, liquid or vapour. Molecules are chosen to fill series, and some have never been made.", "series": ["Loss of X from Zn(NEtMe)X as a radical, in the gas", "Loss of Me from ZnMeZ as a radical, in the gas"], "method": {"program": "The DFT code, in Gaussian basis sets, with all electrons and scalar relativity (X2C).", "structures": "Shapes, conformers and spins were searched with the learned potential OrbMol-v2. The lowest few of each spin were then relaxed in PBE0-D3(BJ), which also gave the harmonic vibrations. That used x2c-TZVPPall on C and H, and the energies' basis on other atoms.", "energies": "Single points on those structures, each with a search for lower electronic states, in x2c-TZVPPall (quadruple zeta from K on) with added diffuse functions, and with no counterpoise correction. Open shells are unrestricted, and so is a singlet where that lowers it. Each species has the spin that is lowest in ωB97M-V, which is the main method. ωB97M(2) is a double hybrid.", "CCSD(T)": "On restricted Hartree–Fock orbitals, in x2c-TZVPPall, plus MP2's change on going to x2c-QZVPPall with added diffuse functions. Hf to Hg instead have cc-pwCVTZ-PP and cc-pwCVQZ-PP, with core potentials. The valence is correlated, with any shells just under it, and the rest is frozen. It isn't extrapolated to a complete basis.", "thermal_terms": "An ideal gas at 1 bar, of rigid rotors with PBE0-D3(BJ)'s unscaled harmonic vibrations. The entropy of modes under about 100 cm⁻¹ is damped by Grimme's formula. Only one conformer counts, so entropies and free energies of floppy molecules are rough. All the methods share these terms, and the spin–orbit shift.", "charges_and_bond_orders": "Intrinsic charges and spin populations come from the DFT code's own form of intrinsic atomic orbitals, and bond orders are Wiberg–Mayer indices in similar orbitals.", "spin_orbit_coupling": "Only degenerate radicals' first-order lowering is counted, from their PBE0 orbitals, or for a free atom from the DFT code's built-in PBE atom."}, "check_against_measurements": "Bonds like this one missed the check: ωB97M-V puts the first bonds of ZnEt2, CdMe2 and HgMe2 15 to 26% over their measured values, and CCSD(T) is high too. On 36 measured main-group bond enthalpies (nearly all to H, halogens or alkyls, and none of them to Ga or In), ωB97M-V is off by a mean of 10 kJ/mol (3.1%), and passes the marks that were set beforehand.", "check_of_the_search": "Of 139 random reactions that were searched again, with 2.5 times the effort and other random starts, 0 of 263 species and 2 of 32 saddles came out over 4 kJ/mol lower. The largest fall in a barrier was 41 kJ/mol (13%). The reaction enthalpies moved by a mean of 0.1 kJ/mol (0.04%). That leaves out 1 whose repeat hadn't ended.", "products_less_reactants": {"enthalpy_at_298_K_kJ_per_mol": {"ωB97M-V": 322.5, "PBE0-D3(BJ)": 307.8, "r²SCAN-D4": 295.0, "ωB97M(2)": 325.0, "CCSD(T)": 328.1}, "agreement": "The 5 values agree on its sign. They span 33 kJ/mol, or 10% of ωB97M-V's.", "its_parts_kJ_per_mol": {"ωB97M-V electronic energy": 336.1, "spin–orbit shift": 0.0, "PBE0-D3(BJ) zero-point energy": -17.0, "heating to 298 K": 3.4}, "PBE0-D3(BJ)_entropy_at_298_K_J_per_mol_K": 151, "ωB97M-V_Gibbs_energy_at_1_bar_kJ_per_mol": {"298 K": 277, "500 K": 245, "700 K": 212}, "D3(BJ)_dispersion's_part_of_PBE0's_value_kJ_per_mol": 4.9}, "the_broken_bond_in_PBE0-D3(BJ)": {"ligand": "Me", "distances_Å": {"Zn–C": 1.911}, "bond_order": 0.64, "relaxed_force_constant_N_per_m": 242, "ligand's_intrinsic_charge_e": -0.54, "ligand's_Bader_charge_e": -0.37, "electronic_energy_to_part_the_unrelaxed_fragments_kJ_per_mol": 360, "their_relaxation_afterwards_kJ_per_mol": {"the rest": -4, "the ligand": -36}}, "ceilings_on_the_rate": {"method": "A rough ceiling, as no path was searched: the equilibrium constant, times the rate at which the two products would rejoin if every collision of hard spheres 5 Å across did so, and at most kT/h. A barrier to rejoining, a change of spin or the need to line up makes the real rate lower, perhaps by powers of ten. It's the forward rate alone, in the high-pressure limit, so a small molecule at a reactor's pressure can be far slower, and a surface far faster. The rates aren't checked against measurements, and an error of 10 kJ/mol changes one 8-fold at 300 °C. The methods share their entropies, whose error can be tenfold too, and isn't in the spread.", "200 °C": {"log10_of_the_rate_per_s": {"ωB97M-V": -17.5, "PBE0-D3(BJ)": -15.9, "r²SCAN-D4": -14.4, "ωB97M(2)": -17.8, "CCSD(T)": -18.1}, "spread_across_methods_in_powers_of_ten": 3.7, "in_ωB97M-V": {"set_by": "the products' parting", "ΔH_kJ_per_mol": 322, "log10_of_the_prefactor_of_exp(−ΔH/RT)_per_s": 18.1}}, "300 °C": {"log10_of_the_rate_per_s": {"ωB97M-V": -11.2, "PBE0-D3(BJ)": -9.9, "r²SCAN-D4": -8.7, "ωB97M(2)": -11.5, "CCSD(T)": -11.7}, "spread_across_methods_in_powers_of_ten": 3.0, "in_ωB97M-V": {"set_by": "the products' parting", "ΔH_kJ_per_mol": 322, "log10_of_the_prefactor_of_exp(−ΔH/RT)_per_s": 18.1}}, "400 °C": {"log10_of_the_rate_per_s": {"ωB97M-V": -6.8, "PBE0-D3(BJ)": -5.7, "r²SCAN-D4": -4.7, "ωB97M(2)": -7.0, "CCSD(T)": -7.3}, "spread_across_methods_in_powers_of_ten": 2.6, "in_ωB97M-V": {"set_by": "the products' parting", "ΔH_kJ_per_mol": 321, "log10_of_the_prefactor_of_exp(−ΔH/RT)_per_s": 18.1}}}, "species": [{"species": "ZnMe(NEtMe)", "name": "(ethylmethylamido)(methyl)zinc", "formula": "C4H11NZn", "spin": "singlet", "starts_relaxed": {"by the learned potential": 32, "by DFT, until clearly higher": 1}, "in_PBE0-D3(BJ)": {"bonds_to_the_centre": [{"ligand": "Me", "count": 1, "distances_Å": {"Zn–C": 1.911}, "bond_order": 0.64, "relaxed_force_constant_N_per_m": 242, "ligand's_intrinsic_charge_e": -0.54}, {"ligand": "NEtMe", "count": 1, "distances_Å": {"Zn–N": 1.811}, "bond_order": 0.47, "relaxed_force_constant_N_per_m": 336, "ligand's_intrinsic_charge_e": -0.71}], "angles_degrees": {"C–Zn–N": [179]}, "centre's_charge_e": {"intrinsic": 1.25, "Bader": 0.92}, "dipole_moment_D": 0.24, "highest_filled_level_eV": -5.55, "orbital_gap_eV": 5.24, "zero_point_energy_kJ_per_mol": 380.4, "entropy_at_298_K_J_per_mol_K": 405, "strongest_harmonic_infrared_bands_[cm⁻¹,km/mol]": [[1219, 69], [1281, 76], [2937, 168], [2950, 193], [3088, 61]], "atoms_Å": "Zn 0.000 0.000 0.000; C -0.831 -0.445 -1.662; H -1.747 -1.018 -1.503; H -0.166 -1.036 -2.294; H -1.096 0.463 -2.208; C 1.103 2.687 0.802; C 1.291 1.687 1.923; N 0.778 0.389 1.588; C 0.947 -0.569 2.646; H 1.623 2.361 -0.105; H 1.499 3.666 1.073; H 0.042 2.814 0.565; H 2.364 1.626 2.172; H 0.798 2.072 2.832; H 0.431 -0.261 3.569; H 0.547 -1.546 2.364; H 2.007 -0.715 2.908"}}, {"species": "Zn(NEtMe)", "name": "(ethylmethylamido)zinc", "formula": "C3H8NZn", "spin": "doublet", "⟨S²⟩_in_ωB97M-V": 0.756, "starts_relaxed": {"by the learned potential": 24, "by DFT, until clearly higher": 3}, "in_PBE0-D3(BJ)": {"bonds_to_the_centre": [{"ligand": "NEtMe", "count": 1, "distances_Å": {"Zn–N": 1.896}, "bond_order": 0.55, "relaxed_force_constant_N_per_m": 128, "ligand's_intrinsic_charge_e": -0.65}], "centre's_charge_e": {"intrinsic": 0.65, "Bader": 0.46}, "centre's_intrinsic_spin_population": 0.64, "dipole_moment_D": 0.45, "highest_filled_level_eV": -5.47, "orbital_gap_eV": 2.9, "zero_point_energy_kJ_per_mol": 285.2, "entropy_at_298_K_J_per_mol_K": 361, "strongest_harmonic_infrared_bands_[cm⁻¹,km/mol]": [[2932, 114], [2950, 114], [2961, 77], [2997, 48], [3098, 33]], "atoms_Å": "Zn 0.000 0.000 0.000; C -2.528 -1.767 -0.338; C -2.243 -0.918 -1.558; N -1.402 0.213 -1.259; C -1.121 1.004 -2.431; H -1.613 -2.231 0.046; H -2.964 -1.163 0.460; H -3.224 -2.574 -0.575; H -3.198 -0.538 -1.957; H -1.822 -1.551 -2.358; H -0.458 1.838 -2.190; H -2.052 1.435 -2.827; H -0.659 0.435 -3.254"}}, {"species": "Me", "name": "methyl radical", "formula": "CH3", "smiles": "[CH3]", "spin": "doublet", "⟨S²⟩_in_ωB97M-V": 0.753}], "run_times": ["search over shapes, conformers and spins, with the learned potential OrbMol-v2, 3 runs (4 to 17 atoms): 14 to 44 s each on 4 vCPUs (AMD EPYC).", "PBE0-D3(BJ) relaxations and vibrations, in the DFT code (17 atoms): 120 s on 8 vCPUs (AMD EPYC).", "single points in four functionals, with PBE0's charges and bond orders, in the DFT code (17 atoms): 71 s on 8 vCPUs (AMD EPYC).", "PBE0-D3(BJ) relaxations and vibrations, in the DFT code, 2 runs (4 to 13 atoms): 14 to 238 s each on 4 vCPUs (AMD EPYC, Intel Xeon).", "single points in four functionals, with PBE0's charges and bond orders, in the DFT code, 2 runs (4 to 13 atoms): 15 to 114 s each on 4 vCPUs (AMD EPYC).", "CCSD(T) in a triple-zeta basis, and MP2 in a quadruple-zeta one, in the DFT code, 2 runs (13 to 17 atoms): 223 to 487 s each on 16 vCPUs (AMD EPYC).", "CCSD(T) in a triple-zeta basis, and MP2 in a quadruple-zeta one, in the DFT code (4 atoms): 4 s on 4 vCPUs (AMD EPYC).", "PBE0-D3(BJ) single points of the two unrelaxed fragments, in the DFT code (13 atoms): 14 s on 4 vCPUs (AMD EPYC)."]}